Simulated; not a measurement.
{"material": "amorphous SiO₂/largely crystalline HfO₂ with an oxide layer of 75% Ti and 25% Mg", "family": "dipole layers between amorphous silica and largely crystalline hafnia", "design": {"dopant": "Mg", "codopant": "Ti", "share": 75}, "added_cations_1e14_per_cm2": {"Mg": 1.81, "Ti": 5.44}, "method": "Learned potentials made this structure. NEP89 quenched the two films, and PET-MAD relaxed them, and then, with every mass set to 25 u, melted the middle of the stack at 5000 K, held it at 3200 K for 4.5 ps, cooled it to 1400 K in 9 ps and then to 100 K, and relaxed it. r²SCAN at 500 eV (PAW, Γ point, dipole correction) then relaxed it for up to 12 steps, towards 0.12 eV/Å. Atoms tagged 0 stayed where the potentials put them, and those tagged 2 moved as one body. The undoped stacks' and crystalline oxides' values were calculated beforehand in the DFT code, with the same PAW files. A threshold shift is the vacuum step of a blank, which is the same stack with a layer of HfO₂, less this stack's.", "check_against_measurements": "This method missed its check: for six elements, differences between mean shifts were 0.32 V off, where 0.25 was allowed and predicting no change gives 0.44. That supports a large change's direction, and not its size. The other quantities are unchecked. Measured with Ti alone, in other stacks: about +0.25 V for 1 nm of its oxide (Maeng et al., Applied Physics Letters 96, 082905, 2010).", "limits": "There is no silicon channel, gate metal or fixed charge, and the layer was put at the interface by hand. The potentials have no explicit long-range electrostatics. PET-MAD's energies favour large dipoles more than r²SCAN's do, so it probably exaggerates differences between layers. The slab's free faces can set its gap. The melt's height is fixed by an assumed volume for each oxide, which the added thickness mostly repeats.", "note": "This is one small glass. Its step scatters from glass to glass by 0.6 to 1.2 V, depending on the layer, so only the mean of many is a prediction. A state's shares are as the DFT code divides it among the atoms, and another division would give other shares.", "zero_of_the_shifts": "The blank only adds HfO₂ to HfO₂, which should shift nothing, yet its vacuum step lies 0.26 ± 0.05 V from that of the stack with no layer, for an unknown cause. So the zero of these shifts is unsure by about that much, and those from the blank were mostly more negative than the measured ones. This layer's mean shift is negative from the blank and positive from the stack with no layer, so the calculation doesn't show which way it moves a threshold.", "threshold_shift_of_all_cells_V": {"mean": -0.209, "standard_error": 0.064, "cells": 125, "mean_from_the_stack_with_no_layer": 0.057}, "r2SCAN": {"vacuum_step_hafnia_less_silica_eV": -1.672, "slab_gap_eV": 3.422, "highest_filled_state_shares": {"O": 0.94, "Si": 0.02, "Hf": 0.0, "Ti": 0.01, "Mg": 0.02}, "lowest_empty_state_shares": {"O": 0.19, "Si": 0.01, "Hf": 0.02, "Ti": 0.79, "Mg": 0.0}, "threshold_shift_V": -0.158, "largest_force_left_eV_per_angstrom": 0.091, "dopants": {"Mg": {"effective_coordination_number": 3.85, "oxygen_bond_angstrom": 1.931, "share_of_its_oxygens_on_Si": 0.5, "share_of_its_oxygens_on_Hf": 0.5}, "Ti": {"effective_coordination_number": 4.13, "oxygen_bond_angstrom": 1.84, "share_of_its_oxygens_on_Si": 0.44, "share_of_its_oxygens_on_Hf": 0.48}}, "Si_O_Si_bridges": 39, "oxygens_on_one_Si": 19, "O_O_bonds": 0}, "structure_from_the_learned_potentials": {"cell_angstrom": [10.5, 10.5, 29.0], "elements": "O O Si O O Si O O O O Si Si O Si O O Si Si Si O Si O O O Si Si O O O O Si Si O O O O Si O O O O O Si O Si Si O Si O O O O Si O O O O O O O O Si O Si Si Si O O Si O O O O O Hf O O O O O O Hf Hf Hf Hf O Hf Hf O O O O O O O Hf O Hf O O O O O O Hf O Hf Hf O O Hf O Hf O O O O O Hf Hf Hf O O Hf O O O Hf O O O Hf Hf O O Hf O O O O Hf Hf O O O O O O Ti Ti O Mg Mg O O Ti Ti O O Ti O Ti O O O O", "tags": "1001110011011110011100101001010001101000000101000011000101100111111101012112212121111221111122222121122112221122212211111111222211122122121122221111111111111111111111", "positions_angstrom": [[8.53, 7.707, 15.098], [4.109, 6.675, 7.545], [1.584, 4.051, 8.068], [6.525, 9.281, 12.1], [2.446, 3.223, 12.084], [3.015, 3.502, 10.599], [2.352, 7.379, 5.792], [8.678, 5.124, 7.685], [5.245, 0.099, 10.249], [8.729, 3.267, 9.78], [1.629, 8.667, 6.512], [5.819, 7.82, 12.307], [4.587, 6.676, 15.867], [1.736, 8.781, 9.758], [6.691, 9.682, 19.525], [1.655, 8.47, 8.139], [7.398, 9.168, 8.601], [9.164, 9.269, 14.873], [6.681, 10.472, 10.979], [5.089, 3.638, 16.616], [3.836, 0.393, 6.37], [2.869, 3.189, 7.6], [2.975, 5.633, 12.894], [0.127, 3.354, 7.904], [2.777, 4.114, 13.39], [7.943, 5.652, 6.321], [7.91, 9.407, 5.501], [0.373, 9.043, 10.66], [6.96, 10.434, 7.681], [2.498, 7.508, 10.451], [5.672, 6.67, 7.965], [6.789, 10.482, 6.06], [5.194, 10.15, 5.82], [2.652, 10.111, 9.955], [1.36, 8.151, 12.904], [5.534, 3.272, 6.726], [10.415, 8.452, 12.158], [0.074, 8.82, 6.024], [6.182, 8.06, 8.661], [6.534, 6.389, 6.634], [7.602, 4.289, 5.449], [2.514, 9.981, 6.118], [3.943, 3.288, 6.371], [5.943, 8.983, 15.018], [9.007, 8.393, 6.227], [5.293, 8.955, 18.832], [3.984, 0.674, 7.976], [2.973, 6.073, 6.539], [8.116, 2.613, 7.352], [3.692, 1.853, 5.616], [8.752, 3.199, 12.528], [1.841, 4.134, 9.678], [9.042, 3.619, 8.2], [3.614, 4.779, 5.717], [7.008, 1.477, 5.416], [4.217, 4.581, 10.701], [8.846, 6.849, 5.674], [9.489, 2.514, 15.491], [5.8, 6.72, 11.101], [8.65, 8.45, 7.825], [5.913, 5.393, 8.933], [3.86, 0.603, 9.574], [7.229, 1.475, 11.307], [7.879, 2.993, 11.156], [5.182, 2.929, 15.159], [5.683, 5.204, 10.521], [9.542, 7.142, 11.984], [6.736, 4.164, 11.178], [7.038, 2.917, 6.186], [7.792, 9.78, 10.013], [1.665, 5.462, 7.29], [2.348, 1.251, 14.669], [0.403, 6.092, 23.578], [8.507, 4.157, 17.652], [2.352, 4.548, 19.555], [8.043, 7.833, 21.569], [5.323, 0.837, 21.764], [8.764, 5.141, 14.801], [8.088, 2.581, 23.523], [4.102, 9.494, 19.854], [0.398, 2.592, 23.583], [2.789, 7.71, 16.255], [2.368, 7.803, 19.511], [0.074, 9.549, 17.914], [4.977, 5.966, 17.854], [0.396, 9.594, 23.584], [6.796, 4.332, 23.151], [7.999, 7.928, 19.482], [9.229, 9.572, 19.831], [3.859, 1.215, 17.838], [5.503, 9.538, 17.335], [6.898, 6.298, 16.796], [8.043, 4.33, 21.565], [8.088, 9.578, 23.529], [5.322, 4.337, 21.761], [1.545, 7.843, 23.155], [0.073, 0.84, 21.767], [2.456, 0.997, 19.288], [2.793, 7.848, 21.568], [3.854, 2.679, 19.879], [1.722, 6.356, 15.36], [8.043, 0.829, 21.571], [5.322, 7.84, 21.762], [9.189, 2.678, 19.803], [5.299, 2.536, 18.356], [0.071, 7.842, 21.768], [4.207, 2.588, 22.05], [6.794, 7.833, 23.154], [9.492, 0.897, 17.967], [5.913, 4.525, 18.852], [1.543, 0.842, 23.158], [8.092, 6.077, 23.524], [9.459, 2.587, 22.052], [6.68, 2.378, 19.836], [5.646, 2.586, 23.578], [2.839, 9.594, 23.528], [9.101, 7.85, 17.796], [6.678, 3.075, 14.563], [7.77, 4.199, 19.537], [10.15, 2.815, 17.73], [8.918, 6.095, 16.677], [1.515, 4.001, 14.384], [6.79, 1.241, 17.591], [7.952, 0.844, 19.365], [2.794, 4.34, 21.565], [2.844, 6.092, 23.519], [2.841, 2.595, 23.526], [9.461, 6.086, 22.052], [1.618, 0.356, 17.443], [1.37, 7.949, 17.697], [1.326, 2.921, 16.642], [9.457, 9.589, 22.055], [6.792, 0.832, 23.155], [3.866, 7.806, 18.066], [5.65, 6.086, 23.575], [4.211, 6.089, 22.046], [8.648, 6.041, 19.858], [0.073, 4.337, 21.767], [3.886, 5.999, 19.877], [1.263, 6.127, 19.81], [1.548, 4.34, 23.153], [4.206, 9.59, 22.053], [5.646, 9.585, 23.581], [2.794, 0.846, 21.571], [6.591, 6.898, 13.444], [2.995, 5.078, 17.607], [6.054, 7.449, 18.98], [4.126, 3.589, 14.141], [1.661, 4.757, 16.233], [6.252, 7.326, 15.253], [9.63, 9.423, 13.287], [8.559, 6.532, 13.424], [0.801, 2.243, 14.852], [4.3, 8.129, 12.733], [10.388, 9.452, 15.886], [6.35, 0.073, 16.081], [2.773, 7.293, 12.242], [1.29, 2.715, 19.203], [3.584, 2.093, 10.091], [3.014, 0.567, 16.071], [4.999, 1.286, 15.416], [8.429, 3.392, 14.349], [1.44, 9.662, 19.636], [3.156, 9.399, 15.466], [0.166, 5.104, 17.187], [8.014, 10.369, 15.31]]}, "structure_after_r2SCAN": {"cell_angstrom": [10.5, 10.5, 29.0], "elements": "O O Si O O Si O O O O Si Si O Si O O Si Si Si O Si O O O Si Si O O O O Si Si O O O O Si O O O O O Si O Si Si O Si O O O O Si O O O O O O O O Si O Si Si Si O O Si O O O O O Hf O O O O O O Hf Hf Hf Hf O Hf Hf O O O O O O O Hf O Hf O O O O O O Hf O Hf Hf O O Hf O Hf O O O O O Hf Hf Hf O O Hf O O O Hf O O O Hf Hf O O Hf O O O O Hf Hf O O O O O O Ti Ti O Mg Mg O O Ti Ti O O Ti O Ti O O O O", "tags": "1001110011011110011100101001010001101000000101000011000101100111111101012112212121111221111122222121122112221122212211111111222211122122121122221111111111111111111111", "positions_angstrom": [[8.518, 7.99, 15.026], [4.109, 6.675, 7.545], [1.584, 4.051, 8.068], [6.519, 9.332, 12.046], [2.396, 3.318, 12.082], [3.002, 3.525, 10.599], [2.352, 7.379, 5.792], [8.678, 5.124, 7.685], [5.265, 0.17, 10.222], [8.736, 3.298, 9.781], [1.629, 8.667, 6.512], [5.755, 7.908, 12.261], [4.581, 6.994, 15.82], [1.706, 8.841, 9.732], [6.68, 9.979, 19.447], [1.655, 8.47, 8.139], [7.398, 9.168, 8.601], [9.153, 9.541, 14.783], [6.697, 10.537, 10.95], [5.07, 3.892, 16.54], [3.836, 0.393, 6.37], [2.869, 3.189, 7.6], [2.97, 5.773, 12.784], [0.127, 3.354, 7.904], [2.742, 4.284, 13.324], [7.943, 5.652, 6.321], [7.91, 9.407, 5.501], [0.338, 9.192, 10.584], [6.96, 10.434, 7.681], [2.416, 7.557, 10.446], [5.672, 6.67, 7.965], [6.789, 10.482, 6.06], [5.194, 10.15, 5.82], [2.674, 10.122, 9.954], [1.281, 8.333, 12.865], [5.534, 3.272, 6.726], [10.357, 8.651, 12.088], [0.074, 8.82, 6.024], [6.182, 8.06, 8.661], [6.534, 6.389, 6.634], [7.602, 4.289, 5.449], [2.514, 9.981, 6.118], [3.943, 3.288, 6.371], [5.936, 9.296, 14.869], [9.007, 8.393, 6.227], [5.297, 9.238, 18.753], [3.984, 0.674, 7.976], [2.973, 6.073, 6.539], [8.116, 2.613, 7.352], [3.692, 1.853, 5.616], [8.785, 3.289, 12.52], [1.847, 4.169, 9.668], [9.042, 3.619, 8.2], [3.614, 4.779, 5.717], [7.008, 1.477, 5.416], [4.24, 4.552, 10.705], [8.846, 6.849, 5.674], [9.472, 2.79, 15.472], [5.742, 6.749, 11.112], [8.65, 8.45, 7.825], [5.913, 5.393, 8.933], [3.86, 0.631, 9.569], [7.247, 1.537, 11.304], [7.896, 3.052, 11.161], [5.172, 3.181, 15.092], [5.678, 5.228, 10.523], [9.45, 7.368, 11.92], [6.766, 4.231, 11.193], [7.038, 2.917, 6.186], [7.802, 9.824, 9.994], [1.665, 5.462, 7.29], [2.327, 1.527, 14.59], [0.373, 6.401, 23.493], [8.502, 4.463, 17.584], [2.334, 4.856, 19.472], [8.014, 8.142, 21.484], [5.293, 1.147, 21.679], [8.758, 5.398, 14.738], [8.058, 2.89, 23.439], [4.102, 9.79, 19.769], [0.368, 2.901, 23.498], [2.783, 8.011, 16.183], [2.362, 8.111, 19.429], [0.053, 9.845, 17.83], [4.975, 6.264, 17.793], [0.366, 9.904, 23.5], [6.766, 4.642, 23.066], [7.993, 8.225, 19.397], [9.211, 9.871, 19.747], [3.866, 1.461, 17.778], [5.564, 9.751, 17.232], [6.889, 6.591, 16.742], [8.014, 4.639, 21.481], [8.058, 9.887, 23.445], [5.293, 4.647, 21.676], [1.516, 8.152, 23.07], [0.043, 1.149, 21.682], [2.436, 1.301, 19.202], [2.763, 8.158, 21.484], [3.832, 2.98, 19.794], [1.784, 6.622, 15.256], [8.013, 1.138, 21.486], [5.293, 8.15, 21.678], [9.168, 2.983, 19.719], [5.283, 2.817, 18.284], [0.041, 8.151, 21.684], [4.178, 2.897, 21.965], [6.764, 8.142, 23.069], [9.482, 1.192, 17.887], [5.902, 4.817, 18.776], [1.514, 1.152, 23.074], [8.063, 6.386, 23.439], [9.429, 2.896, 21.968], [6.669, 2.674, 19.753], [5.617, 2.895, 23.493], [2.809, 9.903, 23.444], [9.081, 8.15, 17.702], [6.667, 3.332, 14.5], [7.755, 4.5, 19.456], [10.138, 3.114, 17.653], [8.9, 6.375, 16.598], [1.473, 4.253, 14.314], [6.761, 1.514, 17.506], [7.931, 1.14, 19.271], [2.764, 4.65, 21.48], [2.814, 6.402, 23.434], [2.811, 2.905, 23.442], [9.431, 6.396, 21.967], [1.598, 0.666, 17.363], [1.37, 8.256, 17.614], [1.327, 3.198, 16.574], [9.427, 9.898, 21.971], [6.762, 1.142, 23.071], [3.863, 8.118, 17.995], [5.62, 6.395, 23.49], [4.181, 6.398, 21.962], [8.645, 6.343, 19.779], [0.043, 4.646, 21.682], [3.87, 6.31, 19.798], [1.257, 6.435, 19.72], [1.518, 4.649, 23.068], [4.176, 9.899, 21.969], [5.616, 9.895, 23.497], [2.764, 1.156, 21.487], [6.522, 7.054, 13.451], [2.997, 5.363, 17.531], [6.047, 7.734, 18.936], [4.101, 3.816, 14.085], [1.668, 5.035, 16.151], [6.228, 7.646, 15.215], [9.59, 9.673, 13.193], [8.496, 6.779, 13.381], [0.772, 2.504, 14.798], [4.251, 8.286, 12.67], [10.378, 9.746, 15.796], [6.35, 0.346, 15.986], [2.698, 7.451, 12.228], [1.276, 3.031, 19.122], [3.529, 2.098, 10.109], [2.995, 0.859, 16.001], [4.981, 1.547, 15.331], [8.425, 3.64, 14.306], [1.423, 9.97, 19.554], [3.159, 9.694, 15.397], [0.165, 5.401, 17.083], [8.015, 10.654, 15.221]]}, "run_times": ["melt and quench of 2 cells with the learned potential PET-MAD, 64 runs (166 atoms): 2,293 to 5,733 s each on 4 vCPUs (AMD EPYC, Intel Xeon).", "r²SCAN relaxation, 127 runs (166 atoms): 90 to 1,188 s each on 16 vCPUs (AMD EPYC, Intel Xeon).", "HSE06 single point, 4 runs (166 atoms): 429 to 590 s each on 16 vCPUs (AMD EPYC)."]}